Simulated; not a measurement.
{"series": "an adatom's exchange into the top layer, as the dopant changes (its sublattice: cation sites; crystal: InN; face: (10-10); cover: none)", "what_changes": "the dopant", "about": "These values are gathered from the members' own records, and the series may have further members that aren't given here. A pair of members is compared in the methods that have both. The methods disagree on it if two put it in opposite orders, each by more than any stated margin, and it's otherwise too close to tell if one is within that margin. Signs are counted likewise. A percentage is null where the mean size is within the margin. Agreement between methods doesn't show that they're right.", "quantities": [{"quantity": "the barrier from the lowest earlier minimum on the surface to the saddle, in eV", "methods_and_checks": ["Plane-wave PAW DFT on slabs in the DFT code, with no zero-point terms. A learned potential proposed the structures, r²SCAN+rVV10 converged them, and any other method is a single point on those. This sort of step hasn't been checked against measurements. Where 17 of our saddles' energies from the gas were set against experiments, mostly for small molecules on silicon and metals, r²SCAN+rVV10 was off by 0.38 eV on average (70% of their mean size), and too low in 16. On the same structures the error was 0.30 eV (55%) in rev-vdW-DF2, 0.28 eV (51%) in RPBE. RPBE has no dispersion term, so can put a state that dispersion binds, as it does a large adsorbed molecule, far too high. The methods' agreement is therefore also counted without it."], "members": [{"member": "Be", "note": "Its own record lists a doubt. The program warned of one of its states in HSE06-D3(BJ).", "r²SCAN+rVV10": 0.67, "HSE06-D3(BJ)": 0.64, "rev-vdW-DF2": 0.74, "RPBE": 0.79}, {"member": "Ga", "note": "Its own record lists a doubt. The program warned of one of its states in HSE06-D3(BJ).", "r²SCAN+rVV10": 1.03, "HSE06-D3(BJ)": 1.12, "rev-vdW-DF2": 1.19, "RPBE": 1.16}, {"member": "Ge", "r²SCAN+rVV10": 0.69, "HSE06-D3(BJ)": 0.78, "rev-vdW-DF2": 0.63, "RPBE": 0.7}, {"member": "Mg", "r²SCAN+rVV10": 0.82, "HSE06-D3(BJ)": 0.82, "rev-vdW-DF2": 0.83, "RPBE": 0.76}, {"member": "Sc", "note": "The program warned of one of its states in HSE06-D3(BJ).", "r²SCAN+rVV10": 0.25, "HSE06-D3(BJ)": 0.21, "rev-vdW-DF2": 0.25, "RPBE": 0.26}, {"member": "Si", "note": "Its own record lists a doubt. ", "r²SCAN+rVV10": 0.91, "HSE06-D3(BJ)": 1.0, "rev-vdW-DF2": 0.9, "RPBE": 0.89}, {"member": "Zn", "r²SCAN+rVV10": 0.89, "HSE06-D3(BJ)": 0.98, "rev-vdW-DF2": 0.9, "RPBE": 0.88}], "agreement": {"margin": 0.03, "all methods but RPBE": {"on_each_member's_sign": {"agree": 7, "disagree": 0}, "on_each_pair's_order": {"agree": 19, "disagree": 1, "too_close_to_tell": 1}}, "all methods": {"on_each_member's_sign": {"agree": 7, "disagree": 0}, "on_each_pair's_order": {"agree": 18, "disagree": 1, "too_close_to_tell": 2}}, "HSE06-D3(BJ) against r²SCAN+rVV10": {"on_each_member's_sign": {"agree": 7, "disagree": 0}, "on_each_pair's_order": {"agree": 19, "disagree": 0, "too_close_to_tell": 2}, "mean_difference": 0.0414, "mean_absolute_difference_as_percent_of_the_mean_size": 8.2, "mean_absolute_difference_in_changes_between_members_as_percent_of_their_mean_size": 23.8}, "rev-vdW-DF2 against r²SCAN+rVV10": {"on_each_member's_sign": {"agree": 7, "disagree": 0}, "on_each_pair's_order": {"agree": 19, "disagree": 0, "too_close_to_tell": 2}, "mean_difference": 0.0257, "mean_absolute_difference_as_percent_of_the_mean_size": 6.1, "mean_absolute_difference_in_changes_between_members_as_percent_of_their_mean_size": 27.5}, "RPBE against r²SCAN+rVV10": {"on_each_member's_sign": {"agree": 7, "disagree": 0}, "on_each_pair's_order": {"agree": 18, "disagree": 0, "too_close_to_tell": 3}, "mean_difference": 0.0257, "mean_absolute_difference_as_percent_of_the_mean_size": 6.8, "mean_absolute_difference_in_changes_between_members_as_percent_of_their_mean_size": 28.8}}}, {"quantity": "the largest rise on the whole way from the reactants to the products, any desorption included, in eV", "methods_and_checks": ["Plane-wave PAW DFT on slabs in the DFT code, with no zero-point terms. A learned potential proposed the structures, r²SCAN+rVV10 converged them, and any other method is a single point on those. This sort of step hasn't been checked against measurements. Where 17 of our saddles' energies from the gas were set against experiments, mostly for small molecules on silicon and metals, r²SCAN+rVV10 was off by 0.38 eV on average (70% of their mean size), and too low in 16. On the same structures the error was 0.30 eV (55%) in rev-vdW-DF2, 0.28 eV (51%) in RPBE. RPBE has no dispersion term, so can put a state that dispersion binds, as it does a large adsorbed molecule, far too high. The methods' agreement is therefore also counted without it."], "members": [{"member": "Be", "note": "Its own record lists a doubt. The program warned of one of its states in HSE06-D3(BJ).", "r²SCAN+rVV10": 0.67, "HSE06-D3(BJ)": 0.64, "rev-vdW-DF2": 0.74, "RPBE": 0.79}, {"member": "Ga", "note": "Its own record lists a doubt. The program warned of one of its states in HSE06-D3(BJ).", "r²SCAN+rVV10": 1.03, "HSE06-D3(BJ)": 1.12, "rev-vdW-DF2": 1.19, "RPBE": 1.16}, {"member": "Ge", "r²SCAN+rVV10": 0.69, "HSE06-D3(BJ)": 0.78, "rev-vdW-DF2": 0.63, "RPBE": 0.7}, {"member": "Mg", "r²SCAN+rVV10": 0.82, "HSE06-D3(BJ)": 0.82, "rev-vdW-DF2": 0.83, "RPBE": 0.76}, {"member": "Sc", "note": "The program warned of one of its states in HSE06-D3(BJ).", "r²SCAN+rVV10": 0.25, "HSE06-D3(BJ)": 0.21, "rev-vdW-DF2": 0.25, "RPBE": 0.26}, {"member": "Si", "note": "Its own record lists a doubt. ", "r²SCAN+rVV10": 0.91, "HSE06-D3(BJ)": 1.0, "rev-vdW-DF2": 0.9, "RPBE": 0.89}, {"member": "Zn", "r²SCAN+rVV10": 0.89, "HSE06-D3(BJ)": 0.98, "rev-vdW-DF2": 0.9, "RPBE": 0.88}], "agreement": {"margin": 0.03, "all methods but RPBE": {"on_each_member's_sign": {"agree": 7, "disagree": 0}, "on_each_pair's_order": {"agree": 19, "disagree": 1, "too_close_to_tell": 1}}, "all methods": {"on_each_member's_sign": {"agree": 7, "disagree": 0}, "on_each_pair's_order": {"agree": 18, "disagree": 1, "too_close_to_tell": 2}}, "HSE06-D3(BJ) against r²SCAN+rVV10": {"on_each_member's_sign": {"agree": 7, "disagree": 0}, "on_each_pair's_order": {"agree": 19, "disagree": 0, "too_close_to_tell": 2}, "mean_difference": 0.0414, "mean_absolute_difference_as_percent_of_the_mean_size": 8.2, "mean_absolute_difference_in_changes_between_members_as_percent_of_their_mean_size": 23.8}, "rev-vdW-DF2 against r²SCAN+rVV10": {"on_each_member's_sign": {"agree": 7, "disagree": 0}, "on_each_pair's_order": {"agree": 19, "disagree": 0, "too_close_to_tell": 2}, "mean_difference": 0.0257, "mean_absolute_difference_as_percent_of_the_mean_size": 6.1, "mean_absolute_difference_in_changes_between_members_as_percent_of_their_mean_size": 27.5}, "RPBE against r²SCAN+rVV10": {"on_each_member's_sign": {"agree": 7, "disagree": 0}, "on_each_pair's_order": {"agree": 18, "disagree": 0, "too_close_to_tell": 3}, "mean_difference": 0.0257, "mean_absolute_difference_as_percent_of_the_mean_size": 6.8, "mean_absolute_difference_in_changes_between_members_as_percent_of_their_mean_size": 28.8}}}, {"quantity": "the reaction energy, in eV", "methods_and_checks": ["Plane-wave PAW DFT on slabs in the DFT code, with no zero-point terms. A learned potential proposed the structures, r²SCAN+rVV10 converged them, and any other method is a single point on those. This sort of step hasn't been checked against measurements. Where 17 of our saddles' energies from the gas were set against experiments, mostly for small molecules on silicon and metals, r²SCAN+rVV10 was off by 0.38 eV on average (70% of their mean size), and too low in 16. On the same structures the error was 0.30 eV (55%) in rev-vdW-DF2, 0.28 eV (51%) in RPBE. RPBE has no dispersion term, so can put a state that dispersion binds, as it does a large adsorbed molecule, far too high. The methods' agreement is therefore also counted without it."], "members": [{"member": "Be", "note": "Its own record lists a doubt. The program warned of one of its states in HSE06-D3(BJ).", "r²SCAN+rVV10": -1.5, "HSE06-D3(BJ)": -1.7, "rev-vdW-DF2": -1.57, "RPBE": -1.74}, {"member": "Ga", "note": "Its own record lists a doubt. The program warned of one of its states in HSE06-D3(BJ).", "r²SCAN+rVV10": -1.19, "HSE06-D3(BJ)": -1.18, "rev-vdW-DF2": -1.18, "RPBE": -1.27}, {"member": "Ge", "r²SCAN+rVV10": -1.01, "HSE06-D3(BJ)": -1.04, "rev-vdW-DF2": -1.11, "RPBE": -1.12}, {"member": "Mg", "r²SCAN+rVV10": -1.18, "HSE06-D3(BJ)": -1.38, "rev-vdW-DF2": -1.18, "RPBE": -1.32}, {"member": "Sc", "note": "The program warned of one of its states in HSE06-D3(BJ).", "r²SCAN+rVV10": -1.67, "HSE06-D3(BJ)": -1.8, "rev-vdW-DF2": -1.67, "RPBE": -1.72}, {"member": "Si", "note": "Its own record lists a doubt. The program warned of one of its states in HSE06-D3(BJ).", "r²SCAN+rVV10": -2.78, "HSE06-D3(BJ)": -2.57, "rev-vdW-DF2": -2.95, "RPBE": -2.93}, {"member": "Zn", "r²SCAN+rVV10": -0.67, "HSE06-D3(BJ)": -0.65, "rev-vdW-DF2": -0.75, "RPBE": -0.81}], "agreement": {"margin": 0.03, "all methods but RPBE": {"on_each_member's_sign": {"agree": 7, "disagree": 0}, "on_each_pair's_order": {"agree": 20, "disagree": 0, "too_close_to_tell": 1}}, "all methods": {"on_each_member's_sign": {"agree": 7, "disagree": 0}, "on_each_pair's_order": {"agree": 19, "disagree": 0, "too_close_to_tell": 2}}, "HSE06-D3(BJ) against r²SCAN+rVV10": {"on_each_member's_sign": {"agree": 7, "disagree": 0}, "on_each_pair's_order": {"agree": 20, "disagree": 0, "too_close_to_tell": 1}, "mean_difference": -0.0457, "mean_absolute_difference_as_percent_of_the_mean_size": 8.0, "mean_absolute_difference_in_changes_between_members_as_percent_of_their_mean_size": 22.7}, "rev-vdW-DF2 against r²SCAN+rVV10": {"on_each_member's_sign": {"agree": 7, "disagree": 0}, "on_each_pair's_order": {"agree": 20, "disagree": 0, "too_close_to_tell": 1}, "mean_difference": -0.0586, "mean_absolute_difference_as_percent_of_the_mean_size": 4.3, "mean_absolute_difference_in_changes_between_members_as_percent_of_their_mean_size": 10.3}, "RPBE against r²SCAN+rVV10": {"on_each_member's_sign": {"agree": 7, "disagree": 0}, "on_each_pair's_order": {"agree": 19, "disagree": 0, "too_close_to_tell": 2}, "mean_difference": -0.13, "mean_absolute_difference_as_percent_of_the_mean_size": 9.1, "mean_absolute_difference_in_changes_between_members_as_percent_of_their_mean_size": 9.3}}}]}